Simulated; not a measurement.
{"formula": "NbOsSb", "space_group": "F-43m", "property": "refractive index and optical absorption", "method": {"name": "r²SCAN by independent particles, moved to HSE06's gap, without excitons, local fields, phonons or spin–orbit coupling", "program": "dft", "known_error": "In our tests on 54 crystals with direct gaps over 1.2 eV, it missed the refractive index measured below the gap by 3% on average, while Abbe numbers were about a quarter too high, and absorption near the edge was often only half the measured."}, "notes": ["The onsets share the error of HSE06's gap. In our tests on 13 compounds of Ru, Rh or Os without moments, to which it gave under 2.3 eV, HSE06's gap was always wider than the measured one, by 0.35 eV on average.", "Coordinates of k are in the reciprocal axes of the conventional cell."], "caution": "The crystal's structure or ground state is in some doubt; see the notes after the results.", "structure": {"cell": {"a": 6.2}, "sites": [["Nb", "4a", 0, 0, 0], ["Os", "4c", 0.25, 0.25, 0.25], ["Sb", "4b", 0.5, 0.5, 0.5]], "relaxed_in": "r²SCAN", "starting_structure": "a calculated one from the Alexandria database"}, "values": {"refractive_index_at_long_wavelengths": 4.23, "electronic_permittivity": 17.9, "refractive_index_at_589_nm": 6.01, "abbe_number": null, "onset_of_direct_absorption_at_1_per_μm_eV": 2.25, "onset_above_band_gap_eV": 1.32, "onset_of_direct_absorption_at_10_per_μm_eV": 2.25, "direct_absorption_at_589_nm_per_μm": 0, "efficiency_of_an_ideal_solar_cell_0.5_μm_thick_by_direct_absorption_percent": 5.4}, "ground_state": {"method": "r²SCAN", "program": "dft", "energy_above_hull_meV_per_atom": 0, "magnetic_order": "none"}, "notes_on_the_results": {"notes": ["Every transition is moved up by 0.42 eV, which makes the least direct gap 2.25 eV, as in HSE06. The band gap in HSE06 is 0.93 eV, and without phonons nothing is absorbed between the two.", "The transition across r²SCAN's least direct gap, at a point near k = (1, 0.06, 0), is allowed: its Kane energy 2|p|²/m is 1.43 eV, as a mean over polarisations. Another strong transition lies only 0.14 eV higher, and isn't counted.", "Up to 9 eV, the mean ε₂, smoothed by 0.1 eV, has peaks of 38 at 2.5 eV, 26 at 4.8 eV and 9.9 at 7.0 eV.", "The index doesn't rise from 656 nm to 486, where it is 5.26 and 5.03, so it has no Abbe number.", "Sunlight (AM1.5G) offers 51.7 mA/cm² above the band gap of 0.93 eV, of which a film 500 nm thick on a mirror, with no reflection at its front, absorbs 9.8 by direct transitions. With only the radiative loss of a perfect absorber with that gap, a film's efficiency would be 5.4%. With so indirect a gap a real film also absorbs with a phonon's help, as silicon does, and could be far more efficient.", "The remaining notes are on the crystal's structure and ground state.", "In r²SCAN, a gap as narrow as this crystal's is often half the real one, or less."]}, "run_times": {"this_property": ["HSE06 single point with band energies (3 atoms, 6×6×6 k-mesh, bands at 4 k-points): 7 s on 16 vCPUs (AMD EPYC).", "r²SCAN single point with independent-particle optics (3 atoms, 8×8×8 k-mesh, 45 bands, k·p interpolation between the k-points): 9 s on 4 vCPUs (AMD EPYC).", "r²SCAN single point with independent-particle optics (3 atoms, 8×8×8 k-mesh, 1 k-point for the optics, 16 empty bands): 7 s on 4 vCPUs (AMD EPYC).", "Together these used 2.9 vCPU-minutes."]}}